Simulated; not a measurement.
{"title": "Co-reactant's ligand exchange, on hydroxylated rutile SnO₂(110), with 4.7 terminal OH and 4.7 bridging OH per nm²: first Sn(tBu)(NMe₂)₃ binds at O–H and loses NMe₂ as HNMe₂; and in this step H₂O replaces the grafted group's NMe₂ with OH, releasing HNMe₂", "sort": "co-reactant's ligand exchange", "process": "Steps of this sort occur in a co-reactant's half-cycle of atomic layer deposition. These molecules and this surface are one of many combinations that were calculated for comparison, and need not be a working process.", "equation": "O–Sn(tBu)(NMe₂)₂* + H₂O → O–Sn(tBu)(NMe₂)(OH)* + HNMe₂", "notation": "A star marks what is bound to the surface. The atoms before a grafted atom count the surface's hydrogens that its ligands have taken, and it may be bonded to more. tBu is tert-butyl and NMe₂ is dimethylamido.", "surface": "hydroxylated rutile SnO₂(110), with 4.7 terminal OH and 4.7 bridging OH per nm², carrying the product of O–H* + Sn(tBu)(NMe₂)₃ → O–Sn(tBu)(NMe₂)₂* + HNMe₂. Its Sn atom is bonded to one O of the face's own", "molecules": ["Sn(tBu)(NMe₂)₃, (tert-butyl)tris(dimethylamido)tin", "H₂O, water", "HNMe₂, dimethylamine"], "series": [{"series": "on several surfaces: first Sn(tBu)(NMe₂)₃ binds at X–H and loses NMe₂ as HNMe₂; and in this step H₂O replaces the grafted group's NMe₂ with OH, releasing HNMe₂", "what_changes": "the surface", "here": "hydroxylated rutile SnO₂(110), with 4.7 terminal OH and 4.7 bridging OH per nm²"}, {"series": "on hydroxylated rutile SnO₂(110), with 4.7 terminal OH and 4.7 bridging OH per nm²: first a precursor of Sn binds at O–H and loses NMe₂ as HNMe₂; and in this step H₂O replaces the grafted group's NMe₂ with OH, releasing HNMe₂", "what_changes": "the rest of the precursor", "here": "Sn(tBu)(NMe₂)₃"}], "method": {"slab": "The slab was cut from the bulk crystal, with 4 trilayers, of which the lowest 2 are held. Water was split on it, at places that were sought with the learned potential PET-MAD and ranked in r²SCAN+rVV10. Its back has the same ending, which is held too. The cell has r²SCAN+rVV10's own lattice constants. Binding on this face changes with the number of layers. On the bare slab, split water is bound about 0.1 eV (6%) more weakly than with five or six. For this record DFT relaxed all but the 90 held atoms of the slab's 211 (Sn₄₉C₈H₄₄N₂O₁₀₈), in a periodic cell of 11.71 by 11.71 Å at 70° (1.29 nm²) that is 32.5 Å high.", "dft": "Plane-wave PAW DFT in our DFT code, with a cutoff of 540 eV (around which the plane waves fade out), the Γ point alone, Gaussian smearing of 0.01 eV and a dipole correction. Each gas is one molecule in a box, at the same cutoff. Structures were converged on r²SCAN+rVV10's own forces, to 0.03 eV/Å unless a doubt says otherwise, by our optimiser, in which a learned potential only chooses the next point. Each energy is then a single point with a search for lower electronic states, magnetic ones included. The values in HSE06-D3(BJ), rev-vdW-DF2 and RPBE are such single points on r²SCAN+rVV10's structures, and not those methods' own minima or saddles. RPBE has no dispersion term, so can put a state that dispersion binds, as it does a large adsorbed molecule, far too high.", "search": "Paths were searched with the potential PET-MAD (PET-MAD-S 1.6, learned from r²SCAN without spin), with D3(BJ) added. From 6 choices of reacting atoms it relaxed 215 poses with the bonds half made, tried to climb from 32 of them to saddles, and drove the bonds from 20 other starts, and found 38 paths, repeats included. The choices were of these sorts: at the grafted Sn, with the molecule's hydrogen going straight to the NMe₂; at the grafted Sn, with the molecule's proton passed on by an OH bonded to one Sn; at the grafted Sn, with the molecule's proton passed on by an OH bonded to two Sn. A second learned potential made 147 further searches for saddles and relaxed 200 poses of the adsorbed gas. 8 of the lowest paths were then tried in DFT. The record gives one that runs downhill from the gas if there is one, and otherwise the lowest, preferring those without side reactions. Each saddle has a negative curvature in DFT, and was followed down on both sides. A lower path, or another reaction altogether, may exist. Any barrier between the gas and the path's start wasn't searched for in DFT.", "zero_point_terms": "They are harmonic, from the vibrations of 18 atoms at and around the reacting bonds, with all the others held. Each is for r²SCAN+rVV10's own states, and needn't suit a method whose value is between others.", "warnings": "The optimiser's points go through the program's interface for dynamics, which can warn of a trajectory's energy whenever the search jumps to an unrelated structure. A real change of electronic state at a given structure shows against its single point, and is then listed as a doubt."}, "known_errors": ["This sort of step missed our check against measurements. Against 4 measured apparent activation energies, of silanes with silica's OH and of water with Al–CH₃, with zero-point terms added, r²SCAN+rVV10 was off by 0.27 eV on average (31% of their mean size), and too low in 2. On the same structures the error was 0.26 eV (30%) in HSE06-D3(BJ), 0.28 eV (33%) in rev-vdW-DF2, 0.48 eV (56%) in RPBE. Of 5 differences over 0.3 eV between those cases, r²SCAN+rVV10 had the right sign in 3, and was off by 0.45 eV (55%) on average. One reference was measured in supercritical CO₂, and one is our slope through two measured rates. No barrier of a metal precursor, or on a nitride, was checked. As a rough test of energies, one molecule's ligand exchanges in r²SCAN+rVV10 released this share of a whole cycle's measured heat, which includes the film's condensation: 72% for Al₂O₃.", "In 97 random steps of this kind, searched with one potential, a second search with twice the tries found a path more than 0.1 eV lower, or one with no barrier, in 16, where barriers averaged 0.9 eV. Three slower ones hadn't ended, and neither search can find a mechanism that wasn't among its routes.", "On our structures, mostly of non-metals, VASP's single points repeated 133 of r²SCAN+rVV10's barriers to 0.008 eV on average (1% of their mean size), and 159 reaction energies to 0.012 eV (1%). A finer k-mesh moved such values by under 0.01 eV on average (under 1%), and by 0.17 eV at most.", "Energies are electronic ones, extrapolated to no smearing, with no zero-point, thermal or entropy terms and no spin–orbit coupling. They hold for this slab and coverage, and the slab's size wasn't varied for this case."], "doubts": ["Some of these results are doubtful; see the notes after them."], "reacting_bonds": {"site_and_mechanism": "at the grafted Sn, with the molecule's hydrogen going straight to the NMe₂", "bonds_to_form": ["H213–N204", "Sn180–O212"], "bonds_to_break": ["O212–H213"], "bonds_free_to_break_or_stay": ["Sn180–N204"]}, "outcome": "One saddle was found on the path. The path's largest rise is from the path's end to the products apart.", "values": [{"quantity": "barrier", "definition": "The energy of the saddle less that of the adsorbed complex. The path itself starts 0.28 eV above the latter, and no barrier between those two was calculated.", "eV": {"r²SCAN+rVV10": 0.54, "HSE06-D3(BJ)": 0.67, "rev-vdW-DF2": 0.44, "RPBE": 0.57}, "agreement": "The slab's 3 methods with dispersion span 0.23 eV, or 43% of r²SCAN+rVV10's value.", "zero_point_term_to_add_eV": {"r²SCAN+rVV10": -0.15}}, {"quantity": "saddle's energy from the gas", "definition": "The energy of the saddle less that of the reactants apart. It's negative where the saddle lies below the gas's level.", "eV": {"r²SCAN+rVV10": -0.18, "HSE06-D3(BJ)": 0.0, "rev-vdW-DF2": -0.14, "RPBE": 0.4}, "agreement": "The slab's 3 methods with dispersion span 0.18 eV, or 100% of r²SCAN+rVV10's value. RPBE, without dispersion, has the opposite sign to r²SCAN+rVV10.", "zero_point_term_to_add_eV": {"r²SCAN+rVV10": -0.01}}, {"quantity": "reverse barrier", "definition": "The energy of the saddle less that of the path's end.", "eV": {"r²SCAN+rVV10": 0.63, "HSE06-D3(BJ)": 0.62, "rev-vdW-DF2": 0.56, "RPBE": 0.62}, "agreement": "The slab's 3 methods with dispersion span 0.07 eV, or 11% of r²SCAN+rVV10's value.", "zero_point_term_to_add_eV": {"r²SCAN+rVV10": -0.19}}, {"quantity": "largest rise", "definition": "Each method's own largest rise from one state to a later one, between the reactants and the products, among the states that it calculated. In r²SCAN+rVV10 it's from the path's end to the products apart.", "eV": {"r²SCAN+rVV10": 0.59, "HSE06-D3(BJ)": 0.67, "rev-vdW-DF2": 0.46, "RPBE": 0.57}, "agreement": "The slab's 3 methods with dispersion span 0.21 eV, or 36% of r²SCAN+rVV10's value.", "zero_point_term_to_add_eV": {"r²SCAN+rVV10": -0.13}}, {"quantity": "adsorption energy", "definition": "The energy of the adsorbed complex less that of the reactants apart. It's negative where the gas binds, before it reacts. Only places near the reacting sites were searched.", "eV": {"r²SCAN+rVV10": -0.72, "HSE06-D3(BJ)": -0.66, "rev-vdW-DF2": -0.58, "RPBE": -0.17}, "agreement": "The slab's 3 methods with dispersion agree on the sign, and span 0.14 eV, or 19% of r²SCAN+rVV10's value. RPBE, without dispersion, has the same sign as r²SCAN+rVV10.", "zero_point_term_to_add_eV": {"r²SCAN+rVV10": 0.14}}, {"quantity": "reaction energy", "definition": "The energy of the products apart less that of the reactants apart. It's negative where the step releases energy. The surface after was relaxed from this path's end, and may not be in its lowest form.", "eV": {"r²SCAN+rVV10": -0.22, "HSE06-D3(BJ)": -0.17, "rev-vdW-DF2": -0.25, "RPBE": -0.8}, "agreement": "The slab's 3 methods with dispersion agree on the sign, and span 0.08 eV, or 36% of r²SCAN+rVV10's value. RPBE, without dispersion, has the same sign as r²SCAN+rVV10.", "zero_point_term_to_add_eV": {"r²SCAN+rVV10": 0.05}}, {"quantity": "reaction energy to the lowest product found", "definition": "The same equation's energy, to the lowest product of a separate search over sites and conformers, which a learned potential proposed and DFT relaxed. No path to that product was calculated. This case's series take this value. Its route or site, before it relaxed: at the grafted Sn, with the molecule's proton passed on by an OH bonded to two Sn. In it O161 is bonded to H213, Sn150 and Sn147; Sn180 is bonded to O174, O212, N195, C182 and O172; O212 is bonded to H214 and Sn180; H213 is bonded to O161. It's the lower of the two in r²SCAN+rVV10, but in RPBE the product of the plain reaction energy lies lower.", "eV": {"r²SCAN+rVV10": -0.4, "HSE06-D3(BJ)": -0.2, "rev-vdW-DF2": -0.28, "RPBE": -0.76}, "agreement": "The slab's 3 methods with dispersion agree on the sign, and span 0.20 eV, or 50% of r²SCAN+rVV10's value. RPBE, without dispersion, has the same sign as r²SCAN+rVV10."}, {"quantity": "reaction energy before anything leaves", "definition": "The energy of the path's end less that of the reactants apart.", "eV": {"r²SCAN+rVV10": -0.81, "HSE06-D3(BJ)": -0.61, "rev-vdW-DF2": -0.71, "RPBE": -0.22}, "agreement": "The slab's 3 methods with dispersion agree on the sign, and span 0.20 eV, or 25% of r²SCAN+rVV10's value. RPBE, without dispersion, has the same sign as r²SCAN+rVV10.", "zero_point_term_to_add_eV": {"r²SCAN+rVV10": 0.18}}, {"quantity": "desorption energy of what leaves", "definition": "The energy of the products apart less that of the path's end. It includes the surface's relaxation afterwards, and no barrier to it was searched for.", "eV": {"r²SCAN+rVV10": 0.59, "HSE06-D3(BJ)": 0.44, "rev-vdW-DF2": 0.46, "RPBE": -0.58}, "agreement": "The slab's 3 methods with dispersion agree on the sign, and span 0.15 eV, or 25% of r²SCAN+rVV10's value. RPBE, without dispersion, has the opposite sign to r²SCAN+rVV10.", "zero_point_term_to_add_eV": {"r²SCAN+rVV10": -0.13}}], "rate_constants": {"about": "log₁₀ of rates in s⁻¹ over one saddle at one site, by harmonic transition-state theory. Each takes its method's energies, and r²SCAN+rVV10's quantum vibrations of the atoms that the zero-point terms cover, with those under 50 cm⁻¹ raised to that. The spread is that of the methods with dispersion. It isn't the whole error, since tunnelling, other paths, anharmonic motion and the other atoms' entropy are left out. None is given where a barrier is too low for the theory, or from a molecule that the method binds by under 3kT. They haven't been checked against measurements, and aren't rates of growth or etching.", "tables": [{"of": "From the gas over the saddle. It's for a free site and an ideal gas at 1 Torr, and holds while adsorbed molecules mostly desorb again. None is given where they would mostly fill the site.", "rates": [{"celsius": 100, "log10_per_second": {"r²SCAN+rVV10": 4.9, "HSE06-D3(BJ)": 2.4, "rev-vdW-DF2": 4.4, "RPBE": -2.9}, "spread_in_decades": 2.5}, {"celsius": 200, "log10_per_second": {"r²SCAN+rVV10": 4.3, "HSE06-D3(BJ)": 2.3, "rev-vdW-DF2": 3.9, "RPBE": -1.9}, "spread_in_decades": 2.0}, {"celsius": 300, "log10_per_second": {"r²SCAN+rVV10": 3.9, "HSE06-D3(BJ)": 2.3, "rev-vdW-DF2": 3.6, "RPBE": -1.2}, "spread_in_decades": 1.6}, {"celsius": 400, "log10_per_second": {"r²SCAN+rVV10": 3.7, "HSE06-D3(BJ)": 2.3, "rev-vdW-DF2": 3.4, "RPBE": -0.7}, "spread_in_decades": 1.4}]}, {"of": "From the adsorbed complex over the saddle. The molecule can desorb instead, so this doesn't rank gases by how readily they react.", "rates": [{"celsius": 100, "log10_per_second": {"r²SCAN+rVV10": 7.9, "HSE06-D3(BJ)": 6.2, "rev-vdW-DF2": 9.2, "RPBE": null}, "spread_in_decades": 3.0}, {"celsius": 200, "log10_per_second": {"r²SCAN+rVV10": 9.1, "HSE06-D3(BJ)": 7.7, "rev-vdW-DF2": 10.1, "RPBE": null}, "spread_in_decades": 2.4}, {"celsius": 300, "log10_per_second": {"r²SCAN+rVV10": 9.9, "HSE06-D3(BJ)": 8.8, "rev-vdW-DF2": 10.8, "RPBE": null}, "spread_in_decades": 2.0}, {"celsius": 400, "log10_per_second": {"r²SCAN+rVV10": 10.5, "HSE06-D3(BJ)": 9.5, "rev-vdW-DF2": 11.2, "RPBE": null}, "spread_in_decades": 1.7}]}, {"of": "Backwards from the path's end over the saddle. The molecule can desorb instead, so this doesn't rank gases by how readily they react.", "rates": [{"celsius": 100, "log10_per_second": {"r²SCAN+rVV10": 6.9, "HSE06-D3(BJ)": 7.0, "rev-vdW-DF2": 7.7, "RPBE": null}, "spread_in_decades": 0.8}, {"celsius": 200, "log10_per_second": {"r²SCAN+rVV10": 8.1, "HSE06-D3(BJ)": 8.3, "rev-vdW-DF2": 8.8, "RPBE": null}, "spread_in_decades": 0.7}, {"celsius": 300, "log10_per_second": {"r²SCAN+rVV10": 9.0, "HSE06-D3(BJ)": 9.1, "rev-vdW-DF2": 9.6, "RPBE": null}, "spread_in_decades": 0.6}, {"celsius": 400, "log10_per_second": {"r²SCAN+rVV10": 9.6, "HSE06-D3(BJ)": 9.7, "rev-vdW-DF2": 10.1, "RPBE": null}, "spread_in_decades": 0.5}]}]}, "states": {"about": "All of these are r²SCAN+rVV10's, unless a key names another method. An atom's number is its place in the cell, and a bonded neighbour is any atom within about 1.3 times the sum of the covalent radii, which at a saddle can be a mere contact. Energies count from the surface before the step, with any arriving gas far away. An imaginary wavenumber is from DFT's curvature along a direction that the optimiser's model gave, so its size is a lower limit. Stiff vibrations are the harmonic ones above 1300 cm⁻¹, of the atoms around the reacting bonds alone. A slab's gap and edges are those of the whole thin slab at its k-points, surface states and underside included, so they aren't the material's own. Where a molecule has no bound empty level, its LUMO is a state of its box. The dipole is the whole cell's, and is positive where its positive end is on top.", "in_order": [{"state": "the surface before the step", "is": "a minimum", "lengths_Å": {"Sn180–N204": 2.02}, "bonded_neighbours_Å": {"Sn180": "O174 1.98, N204 2.02, N195 2.07, C182 2.19", "N204": "C205 1.45, C203 1.45, Sn180 2.02"}, "bader_charges_e": {"Sn180": 2.01, "N204": -1.25}, "gap_eV": {"r²SCAN+rVV10": 0.32, "HSE06-D3(BJ)": 1.15}, "band_edges_from_the_vacuum_eV": {"r²SCAN+rVV10": {"highest_filled": -4.88, "lowest_empty": -4.56}, "HSE06-D3(BJ)": {"highest_filled": -5.53, "lowest_empty": -4.38}}, "dipole_e_Å": 0.45}, {"state": "the arriving gas", "is": "a molecule of H₂O", "lengths_Å": {"O212–H213": 0.96}, "stiff_vibrations_per_cm": [1642, 3811, 3913], "bonded_neighbours_Å": {"O212": "H213 0.96, H214 0.96", "H213": "O212 0.96"}, "bader_charges_e": {"O212": -1.13, "H213": 0.57}, "homo_lumo_gap_eV": {"r²SCAN+rVV10": 7.22, "HSE06-D3(BJ)": 7.97}}, {"state": "the adsorbed complex", "is": "a minimum off the path, the lowest that was found with the gas whole, which may lie at another site", "energy_eV": -0.72, "lengths_Å": {"O212–H213": 0.99, "O212–H166": 1.46, "H214–O172": 1.65}, "bonded_neighbours_Å": {"H166": "O162 1.04", "O172": "H178 0.97, Sn142 2.01", "O212": "H213 0.99, H214 1.00", "H213": "O212 0.99", "H214": "O212 1.00"}, "bader_charges_e": {"H166": 0.67, "O172": -1.24, "O212": -1.25, "H213": 0.6, "H214": 0.63, "sum over the atoms from the gas": -0.02}, "gap_eV": {"r²SCAN+rVV10": 0.83, "HSE06-D3(BJ)": 1.66}, "dipole_e_Å": 0.63}, {"state": "the path's start", "is": "a minimum", "energy_eV": -0.44, "lengths_Å": {"H213–N204": 1.8, "Sn180–O212": 3.52, "O212–H213": 0.99, "Sn180–N204": 2.06}}, {"state": "the saddle", "is": "a saddle", "energy_eV": -0.18, "lengths_Å": {"H213–N204": 1.28, "Sn180–O212": 2.43, "O212–H213": 1.21, "Sn180–N204": 2.16}, "angles_deg": {"O212–H213–N204": 149, "Sn180–N204–H213": 79, "H213–O212–Sn180": 69, "N204–Sn180–O212": 63}, "imaginary_wavenumber_per_cm": 765, "bonded_neighbours_Å": {"Sn180": "O174 2.04, O212 2.43, N195 2.08, N204 2.16, C182 2.20", "N204": "H213 1.28, C205 1.46, C203 1.47, Sn180 2.16", "O212": "H214 0.96, H213 1.21, Sn180 2.43", "H213": "O212 1.21, N204 1.28"}, "bader_charges_e": {"Sn180": 2.02, "N204": -1.21, "O212": -1.24, "H213": 0.56}, "gap_eV": {"r²SCAN+rVV10": 0.85, "HSE06-D3(BJ)": 1.67}, "dipole_e_Å": 0.4}, {"state": "the path's end", "is": "a minimum", "energy_eV": -0.81, "lengths_Å": {"H213–N204": 1.02, "Sn180–O212": 2.07, "O212–H213": 1.89, "Sn180–N204": 2.26}, "bonded_neighbours_Å": {"Sn180": "N195 2.07, N204 2.26, O212 2.07, O174 2.22, C182 2.19", "N204": "H213 1.02, C205 1.48, C203 1.48, Sn180 2.26", "O212": "H214 0.96, Sn180 2.07", "H213": "N204 1.02"}, "bader_charges_e": {"Sn180": 2.05, "N204": -1.13, "O212": -1.25, "H213": 0.44}, "gap_eV": {"r²SCAN+rVV10": 1.12, "HSE06-D3(BJ)": 1.99}, "dipole_e_Å": 0.74, "other_bonds_since_the_reactants": "H167–O174 formed, and O161–H167 parted"}, {"state": "the surface after the step", "is": "a minimum", "lengths_Å": {"Sn180–O212": 1.96}, "stiff_vibrations_per_cm": [1432, 2306, 3742], "bonded_neighbours_Å": {"Sn180": "O212 1.96, O174 2.02, N195 2.05, C182 2.19", "O212": "H214 0.97, Sn180 1.96"}, "bader_charges_e": {"Sn180": 2.05, "O212": -1.22}, "gap_eV": {"r²SCAN+rVV10": 1.07, "HSE06-D3(BJ)": 1.92}, "band_edges_from_the_vacuum_eV": {"r²SCAN+rVV10": {"highest_filled": -5.5, "lowest_empty": -4.42}, "HSE06-D3(BJ)": {"highest_filled": -6.14, "lowest_empty": -4.22}}, "dipole_e_Å": 0.55, "other_bonds_since_the_reactants": "H167–O174 formed, and O161–H167 parted"}, {"state": "the leaving gas", "is": "a molecule of C₂H₇N", "lengths_Å": {"H213–N204": 1.01}, "bonded_neighbours_Å": {"N204": "H213 1.01, C205 1.45, C203 1.45", "H213": "N204 1.01"}, "bader_charges_e": {"N204": -1.03, "H213": 0.34}, "homo_lumo_gap_eV": {"r²SCAN+rVV10": 5.15, "HSE06-D3(BJ)": 5.6}}]}, "structures": {"about": "Positions in Å of the reacting groups and the atoms that hold them, with the vacuum along +z. The slab is periodic in its plane, so two bonded atoms may be printed a cell apart. The minima and saddles are r²SCAN+rVV10's.", "the path's start": "O174 5.53 8.84 20.44; Sn180 5.73 8.59 22.40; C182 5.25 6.66 23.33; N195 7.73 9.13 22.56; C203 5.29 11.57 22.75; N204 4.76 10.26 23.12; C205 3.30 10.26 23.10; H206 6.36 11.53 22.56; H207 5.11 12.28 23.57; H208 4.80 11.98 21.86; H209 2.89 10.52 22.12; H210 2.91 9.28 23.39; H211 2.92 10.99 23.82; O212 5.15 9.47 25.75; H213 5.05 9.90 24.87; H214 5.51 10.15 26.33", "the saddle": "O174 5.53 8.85 20.50; Sn180 5.76 8.66 22.52; C182 5.25 6.64 23.24; N195 7.76 9.22 22.50; C203 5.09 11.73 22.62; N204 4.58 10.41 22.99; C205 3.12 10.33 22.86; H206 6.18 11.72 22.58; H207 4.78 12.47 23.36; H208 4.72 12.05 21.64; H209 2.79 10.45 21.83; H210 2.77 9.36 23.23; H211 2.66 11.12 23.46; O212 5.57 9.28 24.86; H213 4.99 10.07 24.15; H214 6.29 9.67 25.36", "the path's end": "O174 5.58 8.76 20.63; Sn180 5.89 8.58 22.83; C182 5.29 6.52 23.29; N195 7.86 9.13 22.50; C203 4.85 11.56 22.72; N204 4.33 10.20 23.02; C205 2.95 10.02 22.52; H206 5.82 11.67 23.20; H207 4.17 12.31 23.11; H208 4.93 11.68 21.64; H209 2.93 10.25 21.46; H210 2.63 8.99 22.68; H211 2.28 10.70 23.04; O212 5.87 9.28 24.78; H213 4.34 10.11 24.03; H214 6.63 9.05 25.31"}, "notes_on_the_results": {"doubts": ["By the path's end, O161–H167 parted too. The equation doesn't show that, and the energies include it.", "Another proposed path, which might be lower, came to nothing in DFT. The path has a hump, at which no saddle was found."]}, "run_times": ["search for the lowest product with the learned potential PET-MAD and D3(BJ), 2 runs (214 to 221 atoms): 1,076 to 1,439 s each on 16 vCPUs (AMD EPYC).", "first guesses at the step's saddles with the learned potential PET-MAD and D3(BJ), 2 runs (214 to 221 atoms): 1,347 to 1,508 s each on 16 vCPUs (AMD EPYC).", "relaxations with a learned potential, and not DFT, 3 runs (204 to 214 atoms): 32 to 60 s each on one shared H100.", "checks of the proposed structures with the learned potential PET-MAD and D3(BJ), 3 runs (214 to 221 atoms): 91 to 1,149 s each on 8 vCPUs (AMD EPYC, Intel Xeon).", "r²SCAN+rVV10 relaxation in our DFT code, with the learned potential PET-MAD choosing the steps, 20 runs (180 to 214 atoms): 51 to 469 s each on 16 vCPUs (AMD EPYC, Intel Xeon).", "r²SCAN+rVV10 single point in our DFT code, with a search for lower electronic states, 23 runs (180 to 214 atoms): 71 to 744 s each on 16 vCPUs (AMD EPYC, AMD EPYC 9755, Intel Xeon, Intel Xeon 6975P-C).", "r²SCAN+rVV10 relaxation of a molecule in our DFT code, with the learned potential PET-MAD choosing the steps (41 atoms): 99 s on 16 vCPUs (Intel Xeon).", "r²SCAN+rVV10 single point of a molecule in our DFT code, with a search for lower electronic states (41 atoms): 117 s on 16 vCPUs (Intel Xeon).", "relaxations with the learned potential PET-MAD and D3(BJ), 2 runs (204 to 211 atoms): 252 to 371 s each on 16 vCPUs (AMD EPYC, Intel Xeon).", "search for the step's paths with the learned potential PET-MAD and D3(BJ) (214 atoms): 7,019 s on 16 vCPUs (Intel Xeon).", "searches for saddles and their ends with a learned potential, and not DFT, 3 runs (214 atoms): 30 to 629 s each on one shared H100.", "turning groups about their bonds, with no energies: 5 s on 4 vCPUs (AMD EPYC).", "r²SCAN+rVV10 relaxation of a molecule in our DFT code, with the learned potential PET-MAD choosing the steps, 3 runs (3 to 10 atoms): 12 to 27 s each on 8 vCPUs (AMD EPYC).", "r²SCAN+rVV10 single point of a molecule in our DFT code, with a search for lower electronic states, 3 runs (3 to 10 atoms): 15 to 28 s each on 8 vCPUs (AMD EPYC).", "r²SCAN+rVV10 search for saddles and their ends in our DFT code, with the learned potential PET-MAD choosing the steps (214 atoms): 23,951 s on 16 vCPUs (AMD EPYC).", "rev-vdW-DF2 single point in our DFT code, with a search for lower electronic states, 2 runs (204 to 211 atoms): 188 to 209 s each on 16 vCPUs (AMD EPYC).", "RPBE single point in our DFT code, with a search for lower electronic states, 2 runs (204 to 211 atoms): 121 to 467 s each on 16 vCPUs (AMD EPYC 9755, Intel Xeon).", "HSE06-D3(BJ) single point in our DFT code, with a search for lower electronic states, 2 runs (204 to 211 atoms): 21 to 23 s each on one H100.", "rev-vdW-DF2 single point of a molecule in our DFT code, with a search for lower electronic states, 2 runs (3 to 10 atoms): 11 to 14 s each on 8 vCPUs (AMD EPYC).", "RPBE single point of a molecule in our DFT code, with a search for lower electronic states, 2 runs (3 to 10 atoms): 6 to 8 s each on 8 vCPUs (AMD EPYC).", "HSE06-D3(BJ) single point of a molecule in our DFT code, with a search for lower electronic states, 2 runs (3 to 10 atoms): 12 to 32 s each on 8 vCPUs (AMD EPYC, AMD EPYC 9755).", "rev-vdW-DF2 single points on 4 structures in our DFT code, with a search for lower electronic states (214 atoms): 609 s on 16 vCPUs (AMD EPYC 9755).", "RPBE single points on 4 structures in our DFT code, with a search for lower electronic states (214 atoms): 790 s on 16 vCPUs (Intel Xeon).", "HSE06-D3(BJ) single points on 4 structures in our DFT code, with a search for lower electronic states (214 atoms): 92 s on one H100.", "r²SCAN+rVV10 force constants by finite differences in our DFT code, 5 runs (204 to 214 atoms): 907 to 1,729 s each on 16 vCPUs (AMD EPYC, Intel Xeon).", "r²SCAN+rVV10 force constants by finite differences in our DFT code, 2 runs (3 to 10 atoms): 35 to 344 s each on 8 vCPUs (AMD EPYC, AMD EPYC 9755)."]}